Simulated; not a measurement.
{"formula": "K2PtCl6", "space_group": "Fm-3m", "property": "point defect", "of": {"defect": "Fe on Pt's site"}, "method": {"name": "r²SCAN+rVV10 supercell at one k-point, searched from several starting structures in PBEsol, corrected for its size, and set against HSE06's band edges", "program": "VASP 6.6.1, with our DFT code for the band edges and the permittivity, and pydefect 0.10.1 for the correction", "known_error": "Twenty-nine levels of Ti to Cu, nearly all in tetrahedral semiconductors, were 0.2 eV from measured ones on average, but both in gaps of over 3.5 eV were 0.8 too high; formation energies were 0.5 eV off for Schottky and Frenkel pairs, nearly all in halides, and a like calculation of neutral oxygen vacancies was 0.8 eV off."}, "notes": ["Charges from +4 to −4 were calculated, in a supercell of 54 atoms whose images lie 11.8 Å apart. There, at one mean-value k-point, away from Γ, VASP relaxed 44 defect structures with PBEsol, and then, with r²SCAN+rVV10, the best at each charge that the defect held. A relaxation stops, often at its first step in the second functional, once it is predicted to gain under 4 meV more in the first or 8 meV in the second, and that gain is counted. One that runs out of steps may have up to 50 meV left. The size correction (after Kumagai and Oba) uses a static permittivity of 6.7.", "Only the nearest neighbours are listed, so longer bonds may be left out.", "The remaining notes are on the crystal's structure and ground state.", "In our tests on compounds of Rh, Ir, Pd, Pt or Au with oxygen or a halogen, the gap in r²SCAN+rVV10 was typically 30 to 50% narrower than HSE06's, which may itself be too wide.", "With spin–orbit coupling a gap in r²SCAN+rVV10 is usually too narrow, so it needn't be nearer the real one than the gap without."], "caution": "Some of these results are doubtful; see the notes after them.", "structure": {"cell": {"a": 9.661}, "sites": [["K", "8c", 0.25, 0.25, 0.25], ["Pt", "4a", 0, 0, 0], ["Cl", "24e", 0.2407, 0, 0]], "relaxed_in": "r²SCAN+rVV10", "starting_structure": "a measured one from the Crystallography Open Database"}, "values": {"stable_charges": null, "transition_levels": null, "formation_energy_with_fermi_level_at_valence_band_top_eV": null, "formation_energy_with_fermi_level_in_mid_gap_eV": null}, "ground_state": {"method": "r²SCAN+rVV10", "program": "our DFT code", "energy_above_hull_meV_per_atom": 0, "magnetic_order": "none"}, "notes_on_the_results": {"notes": ["The band edges are HSE06's, by our DFT code, 3.1 eV apart. Aligned by the mean electrostatic potential, HSE06's valence-band top lies 0.73 eV below r²SCAN+rVV10's, and its conduction-band bottom 0.40 eV above r²SCAN+rVV10's, whose gap is 1.93 eV with the supercell's settings. These values leave out spin–orbit coupling, which narrows the ground state's gap by 0.13 eV. Unless it is said below, a deep level stays put while those edges move, so its depth changes by that edge's shift.", "The defect's levels aren't settled, since at a charge of +4 and −2 a run didn't finish or didn't settle.", "The study goes on without counting those runs of the defect, so none of the numbers below is settled. That leaves no calculated state at a charge of +4 and −2, though one there may be stable. It may lie far lower, so any formation energy below may be far too high, and any charge beyond those that were calculated is a guess. As the Fermi level rises through the gap, the defect's charge goes from +1 to 0, then −1. (+1/0) lies 0.80 eV above the valence-band top and 2.26 eV below the conduction-band bottom. (0/−1) lies 1.42 eV above the valence-band top and 1.64 eV below the conduction-band bottom.", "At a charge of −1, with five unpaired electrons and 84% of the atoms' spin on one Fe, it has 6 Cl at 2.38 Å, where Pt had 6 Cl at 2.33 Å. At a charge of 0, with four unpaired electrons and 91% of the atoms' spin on one Fe, it has 6 Cl at 2.30 Å, where Pt had 6 Cl at 2.33 Å. At a charge of +1, with three unpaired electrons and 96% of the atoms' spin on one Fe, it has 6 Cl at 2.23 Å, where Pt had 6 Cl at 2.33 Å.", "Formation energy, not settled: 1.20 eV with the Fermi level in mid-gap (0.51 eV at the valence-band top and −0.33 eV at the conduction-band bottom), with chemical potentials, counted from the elements at 0 K, of −1.62 eV for Fe and 0.00 eV for Pt, in equilibrium with elemental Pt, solid KCl from the Materials Project and solid KFeCl₄ from the Materials Project. By these energies the crystal can't form from Cl₂ at 1000 K and 1 bar (−1.20 eV for Cl), so the growth that needs the least of that gas is taken, whether or not it is the best. Where the energy is below zero, the defect would form until it had moved the Fermi level.", "At a charge of 0 the defect can capture an electron from the conduction-band bottom, which frees 1.64 eV. Its luminescence isn't settled, since its levels aren't, so these numbers are only for information. The atoms then move, by 3.0 amu^½ Å in mass-weighted distance, and give 0.58 eV to phonons, so the emission peaks at 1.06 eV. Of that relaxation, 0.26 eV is the correction for the cell's size, mostly for the ions' polarisation beyond it. The motion and its forces are only those within the cell. By the forces that set off that motion, the phonons' mean energy is 33 meV, and so the Huang–Rhys factor is 17. That makes the band 0.33 eV wide at half its height in the cold, and 0.44 eV at 300 K. The two states' parabolas cross 0.48 eV up, which is the classical barrier to capture without light. Any error in HSE06's gap passes into these energies.", "At a charge of +4, −2, −3 and −4 at least one starting structure didn't settle, or rearranged the whole cell, and is left out. Where Fe has a partly filled d or f shell, its levels are less sure, since r²SCAN misplaces such a shell. The spin isn't settled, since with two unpaired electrons the charge of 0 lies only about 0.02 eV higher than with four.", "The remaining notes are on the crystal's structure and ground state.", "An estimate puts this formula's other structure higher. It rests on a stored DFT result in our DFT code's r²SCAN, shifted by a fit to the scale of our DFT code's r²SCAN+rVV10. Only the shift depends on a structure that a learned potential relaxed."]}, "run_times": {"this_property": ["Our DFT code, r²SCAN single point, 2 runs (9 atoms): 4 s (4×4×4 k-mesh) and 6 s (6×6×6 k-mesh) on 4 vCPUs (AMD EPYC).", "Our DFT code, r²SCAN single point with band energies, 2 runs (9 atoms, 4×4×4 k-mesh): 5 s (bands at 20 k-points) and 6 s (bands at 3 k-points) on 4 vCPUs (AMD EPYC).", "Our DFT code, HSE06 single point (9 atoms, 4×4×4 k-mesh): 14 s on 16 vCPUs (Intel Xeon).", "Our DFT code, r²SCAN single point with band energies (9 atoms, 5×5×5 k-mesh, bands at 4 k-points): 5 s on 4 vCPUs (Intel Xeon).", "Our DFT code, r²SCAN DFPT Γ-point phonons, permittivity and Born charges with their ground state (9 atoms, 4×4×4 k-mesh, further k-points of its own for the field's response): 19 s on 16 vCPUs (Intel Xeon).", "pydefect, finite-size charge corrections, 43 runs: 1 to 3 s each on 4 vCPUs, summing to 94 s.", "Its runs, timed or not, include those on the perfect crystal, and any on an element, but not those behind its hull of competing phases."]}}